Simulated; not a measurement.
{"formula": "SrTb2O4", "space_group": "Pnma", "property": "phonon spectrum", "method": {"name": "harmonic phonons by finite displacements in r²SCAN", "program": "Our DFT code for the forces and phonopy 4.13 for the interpolation, with our own scripts for the force constants and sums", "known_error": "In our tests of r²SCAN on insulators without moments, the highest optical frequency at Γ, without any longitudinal shift, was typically 1.3% from the measured one (91 crystals) and the entropy at 298 K 1.2% (62), with nine in ten within about 6 and 4%, but one soft polar mode was 30% too low."}, "notes": ["The force constants are from frozen waves at 8 distinct wavevectors, on a superlattice that is at least 6 Å across.", "The LO–TO splitting is from Born charges and ε∞ found by perturbation theory in our DFT code with r²SCAN.", "The optical frequencies at Γ are without the shift of the longitudinal modes.", "On a superlattice under 10 Å across the displacements may be off by 5% or more, since it has few of the long waves on which they rest.", "The sums over the modes are given whether or not the crystal survives to each temperature, and leave out anharmonicity and thermal expansion.", "The sums also lack the part of the 4f electrons that are held in the core.", "An instability between the calculated wavevectors could be missed, as could a weak one to a uniform strain.", "The Debye temperature is that of a Debye spectrum with the same mean frequency, and can lie far from the usual one, which rests on the sound waves.", "The dispersion's lines are in the reciprocal axes of the conventional cell, and run from Γ up to the wave that doubles the primitive cell. A point with * is interpolated, which is least sure for the lowest branches, and can make a real mode imaginary. At ζ = 0 the longitudinal modes have their shift for that direction. On a superlattice under 10 Å across, a low mode with * can be off by half or more, as one was in our test of HfVGe.", "Wavevectors q are in the reciprocal axes of the conventional cell.", "Our tests of these vibrations against measurement had no crystal with a partly filled 4f shell in the core.", "The remaining notes are on the crystal's structure and ground state.", "Tb is calculated as trivalent, with its 4f electrons held in the core, so their moment and levels are left out. Its PAW file is pslibrary's, regenerated with an added f projector that was set by agreement with VASP.", "Tb's filled 4f level can really lie above the anions' bands, and narrow the gap greatly.", "The gap in r²SCAN is usually too narrow, unless a real 4f level lies inside it."], "structure": {"cell": {"a": 10.082, "b": 3.433, "c": 11.969}, "sites": [["Sr", "4c", 0.2486, 0.25, 0.1494], ["Tb", "4c", 0.0799, 0.25, 0.3885], ["Tb", "4c", 0.0756, 0.25, 0.8885], ["O", "4c", 0.0734, 0.25, 0.5784], ["O", "4c", 0.287, 0.25, 0.8229], ["O", "4c", 0.3722, 0.25, 0.5191], ["O", "4c", 0.4878, 0.25, 0.2837]], "relaxed_in": "r²SCAN", "starting_structure": "a measured one from the Crystallography Open Database"}, "values": {"has_imaginary_modes": false, "highest_frequency_cm-1": 623, "optical_frequencies_at_gamma_cm-1": [58, 59, 61, 73, 74, 74, 76, 80, 83, 87, 88, 91, 92, 97, 99, 103, 104, 109, 112, 121, 124, 131, 141, 145, 147, 162, 163, 164, 180, 180, 186, 192, 196, 196, 202, 220, 234, 249, 258, 268, 269, 273, 274, 280, 282, 283, 288, 292, 305, 310, 310, 329, 339, 342, 347, 349, 364, 364, 366, 378, 382, 408, 410, 429, 429, 430, 430, 431, 431, 439, 465, 469, 473, 478, 535, 543, 553, 592, 599, 605, 616], "highest_longitudinal_frequency_at_gamma_cm-1": 623, "frequencies_at_zone_boundary_cm-1": {"q = (0, 0, 1/2)": [37, 37, 40, 40, 71, 71, 72, 72, 81, 81, 82, 82, 86, 86, 89, 89, 91, 91, 94, 94, 106, 106, 122, 122, 137, 137, 150, 150, 162, 162, 176, 176, 186, 186, 192, 192, 198, 198, 233, 233, 256, 256, 266, 266, 276, 276, 283, 283, 290, 290, 308, 308, 318, 318, 341, 341, 346, 346, 364, 364, 371, 371, 382, 382, 425, 425, 429, 429, 431, 431, 431, 431, 468, 468, 475, 475, 533, 533, 552, 552, 599, 599, 620, 620], "q = (1/2, 0, 0)": [43, 43, 44, 44, 67, 67, 72, 72, 75, 75, 80, 80, 86, 86, 91, 91, 94, 94, 105, 105, 106, 106, 125, 125, 136, 136, 152, 152, 160, 160, 170, 170, 183, 183, 198, 198, 203, 203, 219, 219, 251, 251, 269, 269, 281, 281, 284, 284, 296, 296, 303, 303, 339, 339, 341, 341, 341, 341, 365, 365, 369, 369, 392, 392, 402, 402, 429, 429, 430, 430, 431, 431, 465, 465, 474, 474, 539, 539, 556, 556, 597, 597, 610, 610], "q = (1/2, 0, 1/2)": [55, 55, 57, 57, 57, 57, 62, 62, 80, 80, 84, 84, 84, 84, 96, 96, 96, 96, 104, 104, 104, 104, 122, 122, 130, 130, 138, 138, 165, 165, 171, 171, 186, 186, 198, 198, 209, 209, 222, 222, 256, 256, 263, 263, 278, 278, 289, 289, 300, 300, 301, 301, 332, 332, 338, 338, 341, 341, 365, 365, 378, 378, 387, 387, 409, 409, 428, 428, 429, 429, 431, 431, 465, 465, 475, 475, 539, 539, 553, 553, 602, 602, 609, 609], "q = (0, 1/2, 0)": [83, 83, 90, 90, 93, 93, 95, 95, 111, 111, 116, 116, 122, 122, 127, 127, 129, 129, 132, 132, 152, 152, 157, 157, 170, 170, 176, 176, 182, 182, 202, 202, 204, 204, 208, 208, 215, 215, 221, 221, 268, 268, 278, 278, 290, 290, 291, 291, 321, 321, 324, 324, 336, 336, 355, 355, 359, 359, 374, 374, 384, 384, 390, 390, 393, 393, 414, 414, 418, 418, 431, 431, 445, 445, 453, 453, 535, 535, 538, 538, 546, 546, 552, 552], "q = (1/2, 1/2, 0)": [84, 84, 84, 84, 96, 96, 96, 96, 110, 110, 110, 110, 126, 126, 126, 126, 134, 134, 134, 134, 155, 155, 155, 155, 172, 172, 172, 172, 189, 189, 189, 189, 209, 209, 209, 209, 219, 219, 219, 219, 270, 270, 270, 270, 299, 299, 299, 299, 322, 322, 322, 322, 334, 334, 334, 334, 375, 375, 375, 375, 390, 390, 390, 390, 397, 397, 397, 397, 433, 433, 433, 433, 443, 443, 443, 443, 537, 537, 537, 537, 549, 549, 549, 549], "q = (0, 1/2, 1/2)": [84, 84, 88, 88, 92, 92, 93, 93, 118, 118, 119, 119, 121, 121, 124, 124, 124, 124, 135, 135, 152, 152, 155, 155, 169, 169, 181, 181, 182, 182, 196, 196, 207, 207, 209, 209, 216, 216, 220, 220, 267, 267, 277, 277, 288, 288, 293, 293, 319, 319, 324, 324, 347, 347, 351, 351, 359, 359, 370, 370, 385, 385, 387, 387, 405, 405, 411, 411, 414, 414, 428, 428, 446, 446, 452, 452, 534, 534, 540, 540, 543, 543, 554, 554], "q = (1/2, 1/2, 1/2)": [86, 86, 86, 86, 91, 91, 91, 91, 117, 117, 117, 117, 127, 127, 127, 127, 129, 129, 129, 129, 152, 152, 152, 152, 175, 175, 175, 175, 188, 188, 188, 188, 208, 208, 208, 208, 219, 219, 219, 219, 270, 270, 270, 270, 298, 298, 298, 298, 327, 327, 327, 327, 332, 332, 332, 332, 370, 370, 370, 370, 390, 390, 390, 390, 401, 401, 401, 401, 434, 434, 434, 434, 439, 439, 439, 439, 537, 537, 537, 537, 549, 549, 549, 549]}, "dispersion_cm-1": {"(ζ, 0, 0)": {"ζ = 0": [0, 0, 0, 59, 61, 65, 73, 74, 74, 76, 80, 83, 87, 88, 91, 92, 97, 99, 103, 104, 109, 112, 121, 124, 136, 141, 147, 162, 162, 163, 164, 179, 180, 186, 192, 196, 196, 202, 224, 234, 249, 258, 269, 273, 274, 277, 280, 283, 288, 292, 305, 310, 310, 329, 339, 342, 346, 349, 364, 364, 366, 378, 382, 399, 408, 410, 429, 429, 430, 430, 431, 431, 465, 467, 473, 478, 533, 543, 553, 558, 595, 599, 605, 616], "ζ = 1/4*": [23, 23, 38, 58, 59, 66, 70, 72, 72, 76, 82, 84, 87, 89, 89, 92, 96, 100, 101, 107, 108, 109, 118, 122, 140, 143, 149, 154, 156, 161, 172, 177, 181, 181, 193, 197, 198, 208, 215, 231, 249, 255, 269, 272, 276, 276, 284, 288, 290, 296, 302, 308, 321, 331, 340, 342, 346, 346, 364, 365, 367, 383, 383, 386, 406, 412, 427, 429, 430, 430, 431, 431, 465, 466, 473, 476, 536, 542, 554, 557, 596, 598, 607, 614], "ζ = 1/2": [43, 43, 44, 44, 67, 67, 72, 72, 75, 75, 80, 80, 86, 86, 91, 91, 94, 94, 105, 105, 106, 106, 125, 125, 136, 136, 152, 152, 160, 160, 170, 170, 183, 183, 198, 198, 203, 203, 219, 219, 251, 251, 269, 269, 281, 281, 284, 284, 296, 296, 303, 303, 339, 339, 341, 341, 341, 341, 365, 365, 369, 369, 392, 392, 402, 402, 429, 429, 430, 430, 431, 431, 465, 465, 474, 474, 539, 539, 556, 556, 597, 597, 610, 610]}, "(0, ζ, 0)": {"ζ = 0": [0, 0, 0, 58, 59, 61, 73, 74, 74, 76, 80, 83, 87, 88, 91, 92, 98, 99, 103, 104, 109, 112, 121, 124, 131, 141, 145, 147, 162, 163, 164, 179, 180, 186, 192, 196, 196, 202, 220, 234, 258, 268, 269, 273, 274, 280, 282, 283, 288, 292, 305, 310, 310, 329, 339, 341, 347, 349, 364, 364, 366, 378, 382, 408, 410, 412, 429, 429, 430, 430, 431, 439, 465, 469, 473, 478, 535, 543, 553, 564, 592, 599, 605, 616], "ζ = 1/4*": [61, 63, 75, 78, 85, 87, 89, 93, 99, 100, 110, 113, 116, 117, 123, 128, 132, 134, 136, 137, 140, 141, 152, 153, 154, 157, 162, 162, 166, 167, 170, 177, 180, 182, 188, 192, 195, 198, 216, 216, 269, 272, 276, 279, 281, 283, 310, 311, 326, 332, 335, 339, 343, 346, 346, 348, 353, 359, 362, 364, 371, 374, 392, 394, 402, 411, 412, 421, 424, 427, 435, 443, 443, 447, 456, 461, 520, 533, 536, 550, 562, 563, 566, 566], "ζ = 1/2": [83, 83, 90, 90, 93, 93, 95, 95, 111, 111, 116, 116, 122, 122, 127, 127, 129, 129, 132, 132, 152, 152, 157, 157, 170, 170, 176, 176, 182, 182, 202, 202, 204, 204, 208, 208, 215, 215, 221, 221, 268, 268, 278, 278, 290, 290, 291, 291, 321, 321, 324, 324, 336, 336, 355, 355, 359, 359, 374, 374, 384, 384, 390, 390, 393, 393, 414, 414, 418, 418, 431, 431, 445, 445, 453, 453, 535, 535, 538, 538, 546, 546, 552, 552]}, "(0, 0, ζ)": {"ζ = 0": [0, 0, 0, 58, 59, 61, 73, 74, 75, 76, 80, 83, 87, 88, 91, 92, 97, 99, 103, 104, 109, 112, 121, 128, 131, 141, 145, 147, 162, 164, 172, 179, 180, 186, 192, 196, 196, 202, 220, 234, 249, 258, 268, 269, 274, 280, 282, 283, 288, 292, 305, 310, 310, 329, 339, 342, 347, 349, 364, 364, 366, 378, 382, 382, 410, 429, 429, 430, 430, 431, 431, 439, 465, 469, 473, 478, 531, 535, 553, 553, 592, 605, 616, 623], "ζ = 1/4*": [19, 21, 37, 54, 54, 65, 69, 74, 79, 82, 82, 83, 86, 88, 89, 91, 94, 94, 101, 102, 108, 109, 118, 125, 131, 139, 150, 153, 155, 168, 173, 177, 184, 186, 193, 193, 195, 202, 226, 234, 251, 259, 265, 270, 271, 279, 282, 286, 286, 292, 306, 310, 313, 325, 339, 340, 342, 358, 361, 364, 365, 375, 381, 383, 416, 429, 429, 429, 430, 431, 431, 436, 466, 469, 473, 477, 531, 534, 553, 553, 594, 604, 617, 622], "ζ = 1/2": [37, 37, 40, 40, 71, 71, 72, 72, 81, 81, 82, 82, 86, 86, 89, 89, 91, 91, 94, 94, 106, 106, 122, 122, 137, 137, 150, 150, 162, 162, 176, 176, 186, 186, 192, 192, 198, 198, 233, 233, 256, 256, 266, 266, 276, 276, 283, 283, 290, 290, 308, 308, 318, 318, 341, 341, 346, 346, 364, 364, 371, 371, 382, 382, 425, 425, 429, 429, 431, 431, 431, 431, 468, 468, 475, 475, 533, 533, 552, 552, 599, 599, 620, 620]}}, "density_of_states": {"bin_width_cm-1": 40, "percent_of_modes": [0, 4, 15, 12, 11, 5, 5, 6, 9, 9, 9, 5, 0, 7, 2, 1]}, "mean_frequency_cm-1": 274, "mean_frequency_by_element_cm-1": {"Sr": 138, "Tb": 144, "O": 372}, "debye_temperature_of_the_mean_frequency_K": 525, "widest_gap_cm-1": 41, "branch_groups": [{"branches": 40, "range_cm-1": [0, 235], "kinetic_energy_percent": {"Tb": 56, "Sr": 30, "O": 14}}, {"branches": 36, "range_cm-1": [249, 478], "kinetic_energy_percent": {"O": 96}}, {"branches": 8, "range_cm-1": [519, 623], "kinetic_energy_percent": {"O": 97}}], "zero_point_energy_meV_per_atom": 50.9, "vibrational_free_energy_meV_per_atom": {"50 K": 51, "100 K": 48, "200 K": 36, "298 K": 15, "600 K": -89, "1000 K": -285}, "vibrational_entropy_J_per_K_mol_atoms": {"50 K": 2.0, "100 K": 6.9, "200 K": 16.8, "298 K": 24.6, "600 K": 40.5, "1000 K": 52.9}, "isochoric_heat_capacity_J_per_K_mol_atoms": {"50 K": 4.4, "100 K": 10.4, "200 K": 17.9, "298 K": 21.1, "600 K": 23.8, "1000 K": 24.5}, "isochoric_specific_heat_at_298_K_J_per_g_K": 0.314, "mean_on_site_force_constant_N_per_m": {"Sr": 113, "Tb": 245, "O": 143}, "rms_displacement_along_one_axis_at_298_K_Å": {"Sr": 0.082, "Tb": 0.065, "O": 0.082}, "rms_displacement_along_one_axis_at_0_K_Å": {"Sr": 0.04, "Tb": 0.03, "O": 0.057}, "rms_displacement_by_axis_at_298_K_Å": {"Sr": {"a": 0.083, "b": 0.079, "c": 0.082}, "Tb": {"a": 0.069, "b": 0.059, "c": 0.066}, "O": {"a": 0.089, "b": 0.075, "c": 0.082}}}, "ground_state": {"method": "r²SCAN", "program": "our DFT code", "energy_above_hull_meV_per_atom": 0, "magnetic_order_without_4f_moments": "none"}, "notes_on_the_results": {"notes": ["The zone's boundary is listed only where a wave doubles the cell. The softest mode there has 69% of its kinetic energy on Tb, 18% on Sr and 12% on O, and moves the atoms mostly along a."]}, "run_times": {"this_property": ["Our DFT code, r²SCAN single point (28 atoms, 32 k-points): 33 s on 4 vCPUs (AMD EPYC).", "Our DFT code, r²SCAN single point, 114 runs: from 11 s (28 atoms, 32 k-points) to 31 s (56 atoms, 16 k-points) on 16 vCPUs (AMD EPYC), summing to 43 min.", "Our DFT code, r²SCAN DFPT permittivity and Born charges with their ground state (28 atoms, 24 k-points, 128-point k-mesh for the field's response in a reduced basis): 4.8 min on 16 vCPUs (AMD EPYC).", "phonopy, phonon spectrum and thermal properties from given force constants (28 atoms): 5 s on 4 vCPUs (AMD EPYC).", "phonopy, phonon density of states from given force constants (28 atoms): 3 s on 4 vCPUs (AMD EPYC).", "phonopy, phonon dispersion from given force constants (28 atoms): 2 s on 4 vCPUs (AMD EPYC).", "Together these used 13 vCPU-hours."]}}